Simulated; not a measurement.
{"formula": "LaBr3", "space_group": "P6_3/m", "property": "band gap", "method": {"name": "HSE06, without phonons or spin–orbit coupling, but for the values that name the coupling", "program": "our DFT code", "known_error": "In our tests on ten ionic halides to which it gave 4 to 6 eV, HSE06 was 1.1 to 2.6 eV narrower than the measured band gap."}, "notes": ["The change that spin–orbit coupling makes to the gap is from HSE06 made self-consistent with it.", "The remaining notes are on the crystal's structure and ground state.", "Only estimates put some other structures of this formula higher, so one may still be lower. They rest partly on a stored DFT result in VASP's r²SCAN+rVV10, shifted by a fit to the scale of our DFT code's r²SCAN+rVV10, and partly on a structure that a learned potential relaxed, and DFT didn't."], "structure": {"cell": {"a": 7.964, "c": 4.509}, "sites": [["La", "2c", "1/3", "2/3", 0.25], ["Br", "6h", 0.3841, 0.086, 0.25]], "relaxed_in": "r²SCAN+rVV10", "starting_structure": "a measured one from the Crystallography Open Database"}, "values": {"band_gap_eV": 4.64, "gap_type": "direct", "valence_top_at": "Γ", "conduction_bottom_at": "Γ", "least_direct_gap_eV": 4.64, "band_gap_with_spin_orbit_eV": 4.44, "least_direct_gap_with_spin_orbit_eV": 4.44}, "measured": ["The measured optical gap is 5.4 eV, at the exciton peak, at 10 K, from luminescence excitation spectra, on a Ce-doped sample, taken here to be of the form with space group P6_3/m (quoted by Li et al., Physical Review B, 2018).", "A measured optical gap includes the effect of vibrations, which usually narrow it, by as much as 1 eV in the widest gaps. The exciton's binding lowers it too, and only some calculations include that. It can lie above a calculated one where the gap is indirect or forbidden, or where it is read from a Tauc plot, which depends on the kind of transition that is assumed.", "Measured: band gap 5.9 eV.", "Measured: band gap 5.3 eV.", "Measured: optical gap 5.4 eV (10 K, synchrotron luminescence excitation spectra)."], "ground_state": {"method": "r²SCAN+rVV10", "program": "our DFT code", "energy_above_hull_meV_per_atom": 0, "band_gap_eV": 3.61, "magnetic_order": "none"}, "run_times": {"this_property": ["Our DFT code, HSE06 single point with band energies (8 atoms, 36 k-points, bands at 3 k-points): 13 s on 16 vCPUs (Intel Xeon).", "Our DFT code, r²SCAN+SOC single point with band energies (8 atoms, 45 k-points, with a search for the band edges over many further k-points): 6 s on 16 vCPUs (AMD EPYC).", "Our DFT code, HSE06+SOC single point with band energies (8 atoms, 36 k-points, bands at 1 k-point): 61 s on 16 vCPUs (AMD EPYC).", "Our DFT code, r²SCAN single point, 2 runs (8 atoms): 11 s (200 k-points) and 13 s (45 k-points) on 4 vCPUs (Intel Xeon).", "Our DFT code, r²SCAN single point with band energies, 2 runs (8 atoms, 45 k-points): 6 s (bands at 9 k-points) and 22 s (bands at 57 k-points) on 4 vCPUs (Intel Xeon).", "Together these used 25 vCPU-minutes."]}}